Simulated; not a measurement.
{"formula": "BaAg2SnS4", "space_group": "I222", "property": "electric field gradients and quadrupole couplings", "method": {"name": "r²SCAN", "program": "dft", "known_error": "In our tests on 74 crystals, 83 quadrupole couplings of various elements lay typically 10% from the measured ones, and within 25% four times in five, though small ones can be far off."}, "notes": ["The gradients are for atoms at rest. Vzz is the tensor's principal value of largest size. A coupling is the size of eQVzz/h, for the isotope's tabulated quadrupole moment Q (Stone, IAEA, INDC(NDS)-0833, 2021).", "Spin–orbit coupling is left out, which can move the gradients at and beside Sn. In our tests it moved some heavy elements' by next to nothing, and Bi's in Bi₂Se₃ by over half.", "The remaining notes are on the crystal's structure and ground state.", "r²SCAN puts Cu's and Ag's filled d levels too high, so such a compound's gap is typically 0.6 to 1.1 eV too narrow, and can close."], "values": {"sites": {"Ag": {"Vzz_1e21_V_per_m2": -15.4, "asymmetry": 0.46}, "Ba": {"Vzz_1e21_V_per_m2": -2.95, "asymmetry": 0.74, "isotope": "137Ba", "quadrupole_coupling_size_MHz": 16.9, "highest_NQR_line_MHz": 9.16}, "Sn": {"Vzz_1e21_V_per_m2": 0.2, "asymmetry": 0.03}, "S": {"Vzz_1e21_V_per_m2": 11.3, "asymmetry": 0.75, "Vzz_axis": "towards a neighbouring Sn", "isotope": "33S", "quadrupole_coupling_size_MHz": 19.0, "highest_NQR_line_MHz": 10.4}}}, "structure": {"cell": {"a": 6.862, "b": 7.232, "c": 8.188}, "sites": [["Ag", "4i", 0, 0, 0.3141], ["Ba", "2b", 0.5, 0, 0], ["Sn", "2d", 0, 0.5, 0], ["S", "8k", 0.2029, 0.3087, 0.1699]], "relaxed_in": "r²SCAN", "starting_structure": "a measured one from the Crystallography Open Database"}, "ground_state": {"method": "r²SCAN", "program": "dft", "energy_above_hull_meV_per_atom": 0, "magnetic_order": "none"}, "notes_on_the_results": {"notes": ["By Löwdin's projections, S's p orbital along the axis of Vzz holds 1.37 electrons, and the two across it 1.71 each on average. These counts move charge from anions to cations, so they compare only between sites with like neighbours, and to about 0.03 electron. They can explain a change of tens of percent in a gradient, but no smaller one."]}, "run_times": {"this_property": ["r²SCAN single point with electric field gradients (8 atoms, 192 k-points): 8 s on 4 vCPUs (AMD EPYC).", "r²SCAN single point (8 atoms, 192 k-points): 14 s on 4 vCPUs (AMD EPYC).", "Together these used 88 vCPU-seconds."]}}